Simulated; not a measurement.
{"formula": "TiGeO4", "space_group": "Cmmm", "property": "point defect", "of": {"defect": "Ti on Ge's site"}, "method": {"name": "DD-RSH-CAM supercell at one k-point, with the atoms held where r²SCAN left them after a search in PBEsol, and corrected for its size", "program": "VASP 6.6.1, with our DFT code for the band gap and the permittivities, and pydefect 0.10.1 for the correction", "known_error": "This sort of defect wasn't checked systematically, but donors' levels deeper than 0.1 eV were 0.4 eV from measured ones on average, and anion vacancies' 0.2 eV."}, "notes": ["Charges from +2 to −2 were calculated, in a supercell of 78 atoms whose images lie 9.5 Å apart. There, at one mean-value k-point, away from Γ, VASP relaxed 16 defect structures with PBEsol, and then, with r²SCAN, the best at each charge that the defect held. A relaxation stops, often at its first step in the second functional, once it is predicted to gain under 4 meV more in the first or 8 meV in the second, and that gain is counted. One that runs out of steps may have up to 50 meV left. The size correction (after Kumagai and Oba) uses a static permittivity of 23 to 109 by axis.", "Where Ti has a partly filled d or f shell, its levels are less sure, since its structures and spins come from semilocal functionals, and a hybrid too can misplace such a shell.", "An electron that might trap itself beside it wasn't sought. Only the nearest neighbours are listed, so longer bonds may be left out.", "The remaining notes are on the crystal's structure and ground state.", "The gap in r²SCAN is typically 20 to 30% too narrow, by our tests."], "caution": "Some of these results are doubtful; see the notes after them.", "values": {"host_band_gap_eV": 3.89, "stable_charges": [1, 0], "transition_levels": [{"charges": "+1/0", "above_valence_band_eV": 0.85, "below_conduction_band_eV": 3.04}]}, "structure": {"cell": {"a": 6.384, "b": 6.42, "c": 2.894}, "sites": [["Ti", "2a", 0, 0, 0], ["Ge", "2c", 0.5, 0, 0.5], ["O", "4h", 0.2002, 0, 0.5], ["O", "4i", 0, 0.3098, 0]], "relaxed_in": "r²SCAN", "starting_structure": "a calculated one, made by putting other elements into a structure from the Materials Project or the Crystallography Open Database and relaxing it with the learned potential PET-OMat"}, "ground_state": {"method": "r²SCAN", "program": "our DFT code", "energy_above_hull_meV_per_atom": 15, "magnetic_order": "none"}, "notes_on_the_results": {"notes": ["VASP then ran DD-RSH-CAM on three of the defect's structures and on the perfect cell, with the atoms held. Those are the states that were stable in r²SCAN or might become so, with any other spin that lay lowest in PBEsol but that neither of the two could hold, and the hybrid hasn't tested any other charge. The valence-band top is the perfect cell's highest level, moved by r²SCAN's step from its k-point to the true top, and the gap of 3.9 eV is DD-RSH-CAM's by our DFT code. DD-RSH-CAM's share of exact exchange falls from 100% at short range to 19% at long range, which is the inverse of the crystal's electronic permittivity, and is half way between at 0.3 Å. Where a band edge is made of d levels whose shell isn't full, DD-RSH-CAM's gap can be far too wide: by 1 to 3 eV in the monoxides from MnO to NiO (Liu et al., 2020, J. Phys.: Condens. Matter 32, 015502). In our tests it is 0.7 eV too wide in TiO₂, whose shell is empty, and in LiCoO₂, whose cobalt has no moment, it is 6.5 eV where HSE06 gives 4.2.", "As the Fermi level rises through the gap, the defect's charge goes from +1 to 0. (+1/0) lies 0.85 eV above the valence-band top and 3.04 eV below the conduction-band bottom. No negative state was found to be stable in the gap.", "Counting from the valence-band top, the study from r²SCAN's energies, in HSE06's gap of 2.9 eV, has (+1/0) at 0.08 eV. That puts (+1/0) 2.81 eV below HSE06's conduction-band bottom. That study's energy at a charge of +1 isn't plain r²SCAN's, whose self-interaction tends to spread a carrier. The trapped hole's energy is taken from its orbital, as calculated in the same structure without that carrier.", "At a charge of 0, it has 6 O at 1.96 Å, where Ge had 6 O at 1.90 Å. At a charge of +1, with one unpaired electron and 71% of the atoms' spin on one O, it has 6 O at 1.84 to 2.14 Å, where Ge had 6 O at 1.90 Å.", "At a charge of +1, DD-RSH-CAM leaves a force of 1.7 eV/Å, net of any in the perfect cell, on an atom, so that state might gain up to some tenths of an eV by relaxing."]}, "run_times": {"this_property": ["Our DFT code, r²SCAN DFPT permittivity and Born charges with their ground state (6 atoms, 252 k-points, further k-points of its own for the field's response): 15 s on 4 vCPUs (AMD EPYC 9R45).", "Our DFT code, RPA@r²SCAN dielectric matrix at one q-point with its ground state (6 atoms, 8 k-points, 532 empty bands, 150 eV screening cutoff): 6 s on 4 vCPUs (AMD EPYC).", "Our DFT code, DD-RSH-CAM single point (6 atoms, 200 k-points): 18 s on 16 vCPUs (AMD EPYC).", "Our DFT code, DD-RSH-CAM's screened stand-in single point with band energies (6 atoms, 200 k-points, bands at 1 k-point): 29 s on 16 vCPUs (AMD EPYC).", "Our DFT code, r²SCAN single point (6 atoms, 144 k-points): 5 s on 4 vCPUs (Intel Xeon 6975P-C).", "Our DFT code, HSE06 single point with band energies (6 atoms, 200 k-points, bands at 1 k-point): 20 s on 16 vCPUs (Intel Xeon).", "Our DFT code, r²SCAN single point with band energies (6 atoms, 432 k-points, bands at 4 k-points): 5 s on 4 vCPUs (AMD EPYC 9R45).", "Our DFT code, r²SCAN DFPT Γ-point phonons, permittivity and Born charges with their ground state (6 atoms, 252 k-points, further k-points of its own for the field's response): 43 s on 4 vCPUs (Intel Xeon 6975P-C).", "Our DFT code, r²SCAN DFPT Γ-point phonons with their ground state (6 atoms, 1,000 k-points): 91 s on 4 vCPUs (Intel Xeon Platinum 8488C).", "pydefect, finite-size charge corrections, 19 runs: 2 to 5 s each on 4 vCPUs, summing to 54 s.", "Its runs, timed or not, include those on the perfect crystal, and the semilocal search for the defect's structures."]}}